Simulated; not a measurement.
{"formula": "Pd3P2S8", "space_group": "P-3m1", "property": "relaxed structure and ground state", "method": {"name": "PBE0", "program": "dft", "in_general": "The crystal is relaxed with density functional theory in a plane-wave PAW code, using PBE0, a hybrid functional with a quarter of exact exchange, with spin. DFT starts from a learned potential's guess (PET-MAD or PET-OMat) where that lies near the starting structure, and from the starting structure too where the guess goes far. A few collinear magnetic orders are tried wherever a moment survives, and the relaxation keeps the starting symmetry unless such an order lowers it. All this is at 0 K, for perfectly ordered crystals, without zero-point energy, spin–orbit coupling, a Hubbard U or long-range dispersion forces. Here r²SCAN relaxes each crystal first and searches its magnetic orders. PBE0 then relaxes it again on a coarser k-mesh, and its energy is corrected to the usual mesh by the change that r²SCAN shows between the two. In HSE06, where we tested it, that leaves an error of about 2 meV per atom in an insulator, and up to 20 in a metal. Where both functionals give a crystal no moments and a gap of over 0.15 eV, and r²SCAN shows that the coarser mesh displaces its structure, that is corrected in the same way."}, "values": {"volume_Å3_per_atom": 25.66, "density_g_per_cm3": 3.17, "formation_energy_eV_per_atom": -0.455, "band_gap_eV": 3.44, "least_direct_gap_eV": 3.56, "magnetic_order": "none"}, "structure": {"cell": {"a": 7.182, "c": 7.468}, "sites": [["Pd", "3e", 0.5, 0, 0], ["P", "2d", "1/3", "2/3", 0.3123], ["S", "2d", "1/3", "2/3", 0.5668], ["S", "6i", 0.1868, 0.8132, 0.1715]], "relaxed_in": "PBE0", "starting_structure": "a measured one from the Crystallography Open Database", "before_relaxation": {"space_group": "P-3m1", "cell": {"a": 6.836, "c": 7.239}, "sites": [["Pd", "3e", 0.5, 0, 0], ["P", "2d", "1/3", "2/3", 0.3], ["S", "2d", "1/3", "2/3", 0.58], ["S", "6i", 0.174, 0.826, 0.177]]}}, "measured": ["Measured at an unlisted temperature: a = 6.836 Å and c = 7.239 Å (Bither et al., Journal of Solid State Chemistry 3, 300, 1971; COD 1527147). The relaxed volume is 13.9% larger. In the measured cell, the relaxed fractional coordinates put every atom within 0.16 Å of its measured place."], "notes_on_the_results": {"notes": ["Relaxed Pd₃P₂S₈: space group P-3m1, 13 atoms in the primitive cell, 25.66 Å³ per atom, 3.17 g/cm³", "Neighbours: Pd has 4 S at 2.34 Å [PdS₄ square, angles 85 to 95°]. P has 4 S (1 at 1.90 and 3 at 2.10 Å). S1 has 1 P at 1.90 Å. S2 has 1 P at 2.10 Å and 2 Pd at 2.34 Å. The shortest Pd–Pd distance is 3.59 Å.", "The strongest bonds, judged by their lengths, form layers, and the shortest contact between those is Pd–S at 3.84 Å.", "DFT ends in this structure both from the starting structure and from a learned potential's guess.", "Formation energy: −0.455 eV per atom, from fcc Pd (space group Fm-3m, ferromagnetic in the lowest state that our search found in PBE0, unlike the real metal), black P (space group Cmce; measured enthalpies start from red P or else from white P, which lies higher) and orthorhombic S₈ (space group Fddd).", "Magnetism: no moments.", "r²SCAN had relaxed the crystal to 24.27 Å³ per atom.", "Band gap (PBE0): 3.44 eV, indirect, from A to K. The least direct gap is 3.56 eV, at K. On this structure r²SCAN's gap is 1.85 eV, and its least direct gap is 1.91 eV."]}, "run_times": {"this_calculation": ["r²SCAN single point, 4 runs (13 atoms): from 5 s (18 k-points) to 8 s (135 k-points) on 4 vCPUs (AMD EPYC), summing to 29 s.", "r²SCAN relaxation, 3 runs (13 atoms): from 11 s (18 k-points, 5 steps) to 14 s (3×3×3 k-mesh, 7 steps) on 4 vCPUs (AMD EPYC), summing to 38 s.", "r²SCAN relaxation (13 atoms, 135 k-points, 2 steps): 5 s on 16 vCPUs (AMD EPYC).", "PBE0 relaxation (13 atoms, 18 k-points, 8 steps): 33 s on 16 vCPUs (AMD EPYC).", "r²SCAN single point with band energies, 2 runs (13 atoms, 36 k-points): 8 s (bands at 19 k-points) and 9 s (bands at 40 k-points) on 4 vCPUs (AMD EPYC).", "PBE0 single point with band energies (13 atoms, 36 k-points, bands at 1 k-point): 22 s on 16 vCPUs (AMD EPYC).", "Together these used 22 vCPU-minutes."]}}